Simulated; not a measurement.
{"film": "amorphous In–Sn oxide (In:Sn = 9:1)", "defect": "an oxygen vacancy", "method": "Plane-wave PAW DFT in our DFT code, at the one k-point (¼, ¼, ¼) and at the film's own fixed lattice. r²SCAN found the structures, with the middle of a smooth cutoff at 330 eV in the searches and then at 540 eV. HSE06, DD-PBE0 and HISS are single points at those structures, at 510 eV. DD-PBE0 has 1/ε∞ = 0.242 of exact exchange, by the film's calculated ε∞, and HISS is a double range-separated hybrid. An even number of electrons was relaxed without spin, and then tested for a lower magnetic state in r²SCAN, but in the hybrids only at saddles with a narrow gap. \"HSE06, relaxed\" is no single point, but has each structure converged again in HSE06. At each charge DFT relaxed starting structures about the site, and for a full shell that stayed there a learned potential proposed more. The lowest form at the site was taken, which needn't be the lowest in the cell. Where hops were searched, it then settled, step by step, into any lower minimum that it reaches with its electrons kept, either over less than 0.2 eV or, if that minimum is no hop away, by a way no higher than its lowest hop. Values are for the settled form unless they say otherwise. A vacancy lies at that O site of the perfect film which is left over when all O are matched to those by the least movement, so it can move while trapped electrons stay on some of the same metals. An ionised one often settles at another site, and its main level then includes that move. Annealing, which wasn't done, would let an ionised one find lower sites and the glass close up further about it, and so raise its levels. Where no other start held two electrons, some moved metals or an O by 1 to 3 Å to make room for them, and how fast such a form arises is unknown. A formation energy has the Fermi level at the conduction edge, counts O from ½O₂ and H from ½H₂ at rest, and has Kumagai and Oba's correction for a charge's images. A level (q/q′) is the Fermi level at which those charges tie. Levels are counted from the same method's conduction edge in the perfect cell, with its atoms at rest, so a negative one is in the gap and a positive one in the band. A hop moves an O or H by over 1.5 Å to another site, or changes what an H is bonded to. It keeps any trapped electrons at every minimum and saddle on its way, and in r²SCAN has a barrier back of at least 0.15 eV. Its barrier is r²SCAN's highest saddle over the start, with no zero-point energy or correction for images. Where it has several, those within 0.1 eV of that one were tested too, and some lower ones, as where its prefactor is large. Its rate adds the waiting time over any of them that lengthens the wait by a quarter or more in some method. An untested one may still be the slowest. A rate is along that one way, and counts no time in any minimum but the start. A hop's end may fall further. A single hop may be undone, so these aren't the activation energies of diffusion. Rates are from harmonic transition-state theory with quantum modes and no thermal expansion, times Skodje and Truhlar's tunnelling factor for a parabolic barrier. A prefactor is one saddle's rate divided by exp(−barrier/kT), so it includes the zero-point energy, which the barrier leaves out. Every method's rate has r²SCAN's prefactor, in which any other mode within 15 cm⁻¹ of zero counts as 15. A site that has no such form, as one that traps nothing, has no value. A hop is a site's lowest of its sort in r²SCAN, even where the defect would sooner ionise. A site has no value where none of that sort was converged, and may have none where its search suggests a lower one, so those that have one needn't be typical. Nor has it one in a method in which the hop is shallow, with a filled level at its start or a counted saddle over the conduction edge or within 0.3 eV of it. Two sites of a cell that give the same values, as where they lead to one form, count once. Each quantity is over the sites that have it in all the methods shown, and a method that lacks over a fifth of its sites isn't shown. Sites are grouped by the metals about the vacant site, the hydroxyl's O or the hydride, and for a level about the O that was taken out.", "film's_making": "The film is modelled by 6 cubic and periodic cells of 153 atoms, with no surface and no hydrogen of their own. They're fully oxidised (In at +3, Sn at +4), so no cation dopes them, and they have no carriers. A learned potential cooled each from a melt, at 30 K/ps from 1,900 to 700 K, at no pressure. Its cations began mixed at random, and cells so small can't show whether they would separate. 6 more of this film's cells were dropped for beginning to crystallise. r²SCAN relaxed the cells to zero pressure, though a cube keeps a shear stress, mostly of 1 to 2 GPa, and aged them: it put a vacancy (neutral, and +2) or a proton at each O, or a hydride beside each metal atom, relaxed, undid that and relaxed again, and kept forms that were over 0.04 eV lower with no O–O or metal–metal bond. A wider search can still find lower ones. A sputtered or ALD film isn't made so, and its structure may differ.", "known_errors": {"levels": "A random sample of defects was repeated, across some tens of amorphous oxides of In or Sn with various other cations. At the same structures, 34 r²SCAN levels differed in VASP by 0.03 eV, and 70 formation energies by 0.05 (root mean squares; 2 and 4% of the gap). From each method's conduction edge, 136 levels lay on average 0.53 eV higher in r²SCAN than in the RPA with G₀W₀'s edge, and 0.38 higher in HSE06 (20 and 14% of G₀W₀'s gap). DD-PBE0's and HISS's differed from the RPA's by 2 and 4% of it (root mean squares), though their gaps are 19 and 23% wider. None of those was a one-electron level, or that of a hydroxyl's own search. The following tests are of the same methods in amorphous In–Ga–Zn oxides, and not in this film. At 34 sites r²SCAN's search was repeated with twice the effort and another seed. Of their 60 forms, 49 kept their energy within 0.05 eV. Seven came out lower, by up to 0.4 eV (about 30% of r²SCAN's gap), and four higher, by up to 0.75. Forms in five compositions were relaxed again in cells eight times as large, in r²SCAN at the lower cutoff and with no new search. Some bare vacancies then gave their electrons to the band, and fell by 0.4 to 1.5 eV (30% of r²SCAN's gap or more), so the small cell can hold forms that a film wouldn't. They were all three neutral ones whose filled level lay within 0.3 eV of the conduction edge, three of 13 from there to 0.7, and seven of nine at +1 within 0.6, but none of 13 deeper forms. With electrons kept at the defect, 39 levels moved by 0.05 eV (root mean square; 4% of that gap), and 81 formation energies by 0.06, but 20 others, in which more than five atoms move over 0.5 Å, by 0.18 (15%). Where the ionised vacancy barely stays at its site, how far it settles depends on the search. ", "hops": "A random sample of defects was repeated, across some tens of amorphous oxides of In or Sn with various other cations. At the same structures, 55 r²SCAN barriers differed in VASP by 0.04 eV (root mean square; 5% of their mean). Against the RPA at the same structures, 227 barriers differed by 14% of their mean in r²SCAN, 8% in HSE06, 7% in DD-PBE0 and 18% in HISS (root mean squares). On average r²SCAN's were 7% lower, and HISS's 7% higher. The following tests are of the same methods in amorphous In–Ga–Zn oxides, and not in this film. At 34 sites r²SCAN's search was repeated with twice the effort and another seed. Of their 50 lowest barriers, 37 stayed within 0.05 eV. The rest moved by a median of 24%, and three several-fold, mostly as the defect began in another form. At the full cutoff and with opposite finite differences, 12 hops' r²SCAN prefactors moved by 0.08 of a decade (root mean square; 20%), but the harmonic approximation itself wasn't tested. Converged again in cells eight times as large, in r²SCAN at the lower cutoff, 61 barriers moved by 0.10 eV (root mean square; 12% of their mean), and most where the defect rearranges the film widely. Nine more had saddles whose filled level lay over r²SCAN's conduction edge or within 0.3 eV of it, and at least four of those ionised. Even with their electrons kept at the defect, the nine fell by 25% on average (17% in HSE06 at those structures), and two by over 75%. "}, "lab_check": {"levels": "Nothing that this method gives for defects in this film has been checked against measurements. Against six measured amorphous oxides with Sn or Mg, HSE06's gaps were on average 31% too narrow, and HISS's and DD-PBE0's 12 and 15% off (root mean squares). What follows is of the same method in oxides of In, Ga and Zn alone. We found no measured thermodynamic level or formation energy of this defect in an amorphous film, so those and their trends with composition are unchecked. In crystalline ZnO, each method makes the vacancy deep, with no stable +1 charge, as is observed. Its filled level's depth there was 32% (1.0 eV) less than its absorption peak's energy in HSE06, which misses our bar of 0.8 eV, and 9 to 11% less in DD-PBE0 and HISS. With no bar set, 53 neutral vacancies' filled levels in amorphous InGaZnO₄ were compared with the mean optical depths of states in two sorts of transistor, which were put down to vacancies only by comparison with DFT. On average HSE06's were 17 and 31% too shallow, DD-PBE0's 36 and 13% too deep, and HISS's within 15%. HSE06's gap of amorphous InGaZnO₄ is 21% under measured ones, and DD-PBE0's and HISS's are 8 to 9% over.", "hops": "Nothing that this method gives for defects in this film has been checked against measurements. Against six measured amorphous oxides with Sn or Mg, HSE06's gaps were on average 31% too narrow, and HISS's and DD-PBE0's 12 and 15% off (root mean squares). What follows is of the same method in oxides of In, Ga and Zn alone. We found no measured barrier or rate that is known to be this defect's, so these values are unchecked. Models of films' anneals and transistors' drift that were built on like calculations have missed their tests against measurements."}, "density_g/cm³": 6.94, "sites": "24 in 6 cells, each chosen at random, apart from its cell's others", "of_which_are_in_a_lower_form_of_their_cell,_to_which_the_defect_led,_and_needn't_be_typical": 4, "mean_gap_eV": {"r²SCAN": 1.01, "HSE06": 1.95, "DD-PBE0": 2.56, "HISS": 2.88, "HSE06, relaxed": 2.01}, "sites_that_trap_no_further_electrons_in_r²SCAN,_which_alone_searched_them": 3, "other_sites_by_their_stable_charge_at_the_conduction_edge,_before_any_hop": {"r²SCAN": {"+2": 20}, "HSE06": {"+2": 20}, "DD-PBE0": {"+2": 19, "0": 1}, "HISS": {"+2": 19, "0": 1}, "HSE06, relaxed": {"+2": 17}}, "sites_whose_lowest_way_out_found_in_r²SCAN_is_to_ionise,_by_charge": {"0": 20}, "the level (+2/0) from the conduction edge, in eV": {"sites": 16, "mean": {"r²SCAN": 1.12, "HSE06": 0.98, "DD-PBE0": 0.71, "HISS": 0.68, "HSE06, relaxed": 0.93}, "standard_deviation": {"r²SCAN": 0.51, "HSE06": 0.49, "DD-PBE0": 0.49, "HISS": 0.49, "HSE06, relaxed": 0.49}, "least": {"r²SCAN": 0.31, "HSE06": 0.21, "DD-PBE0": -0.07, "HISS": -0.1, "HSE06, relaxed": 0.16}, "most": {"r²SCAN": 2.36, "HSE06": 2.09, "DD-PBE0": 1.83, "HISS": 1.71, "HSE06, relaxed": 2.06}, "HSE06's_mean_by_the_metals": {"In3Sn": "0.76 at 4 sites", "In4": "0.82 at 6 sites"}, "note": "It leaves out the 3 at which r²SCAN traps nothing, which probably lowers it. At 1 of the film's sites the form at charge 0 lies over 1 eV above another trap that its search found, and such sites raise the mean. At 10 of those 16 sites it rests on a form that is shallow in r²SCAN, with a filled level over the conduction edge or within 0.3 eV of it, and half or more of such forms ionised in a larger cell of an In–Ga–Zn oxide."}, "the level (+2/0) from the conduction edge once each charge has made the most downhill of its lowest few hops, if any, in eV": {"sites": 17, "mean": {"r²SCAN": 1.29, "HSE06": 1.13, "DD-PBE0": 0.86, "HISS": 0.81, "HSE06, relaxed": 1.08}, "standard_deviation": {"r²SCAN": 0.45, "HSE06": 0.44, "DD-PBE0": 0.44, "HISS": 0.46, "HSE06, relaxed": 0.44}, "least": {"r²SCAN": 0.61, "HSE06": 0.5, "DD-PBE0": 0.24, "HISS": 0.19, "HSE06, relaxed": 0.45}, "most": {"r²SCAN": 2.36, "HSE06": 2.09, "DD-PBE0": 1.83, "HISS": 1.71, "HSE06, relaxed": 2.06}, "HSE06's_mean_by_the_metals": {"In3Sn": "0.97 at 5 sites", "In4": "1.00 at 6 sites"}, "note": "It leaves out the 3 at which r²SCAN traps nothing, which probably lowers it. At 1 of the film's sites the form at charge 0 lies over 1 eV above another trap that its search found, and such sites raise the mean. At 10 of those 17 sites it rests on a form that is shallow in r²SCAN, with a filled level over the conduction edge or within 0.3 eV of it, and half or more of such forms ionised in a larger cell of an In–Ga–Zn oxide."}, "the level (+2/0) from the conduction edge with both charges at the chosen site, before any settling elsewhere, in eV": {"sites": 19, "mean": {"r²SCAN": 0.74, "HSE06": 0.6, "DD-PBE0": 0.33, "HISS": 0.29}, "standard_deviation": {"r²SCAN": 0.47, "HSE06": 0.45, "DD-PBE0": 0.45, "HISS": 0.46}, "least": {"r²SCAN": -0.08, "HSE06": -0.24, "DD-PBE0": -0.51, "HISS": -0.63}, "most": {"r²SCAN": 2.0, "HSE06": 1.77, "DD-PBE0": 1.51, "HISS": 1.4}, "HSE06's_mean_by_the_metals": {"In3Sn": "0.49 at 8 sites", "In4": "0.50 at 6 sites"}, "note": "It leaves out the 3 at which r²SCAN traps nothing, which probably lowers it. At 1 of the film's sites the form at charge 0 lies over 1 eV above another trap that its search found, and such sites raise the mean. At 12 of those 19 sites it rests on a form that is shallow in r²SCAN, with a filled level over the conduction edge or within 0.3 eV of it, and half or more of such forms ionised in a larger cell of an In–Ga–Zn oxide."}, "the formation energy at charge +2, in eV": {"sites": 22, "mean": {"r²SCAN": 1.56, "HSE06": 1.61, "DD-PBE0": 2.17, "HISS": 2.73, "HSE06, relaxed": 1.69}, "standard_deviation": {"r²SCAN": 0.64, "HSE06": 0.64, "DD-PBE0": 0.64, "HISS": 0.68, "HSE06, relaxed": 0.64}, "least": {"r²SCAN": 0.44, "HSE06": 0.49, "DD-PBE0": 1.03, "HISS": 1.44, "HSE06, relaxed": 0.56}, "most": {"r²SCAN": 2.57, "HSE06": 2.68, "DD-PBE0": 3.22, "HISS": 3.92, "HSE06, relaxed": 2.74}, "HSE06's_mean_by_the_metals": {"In3": "1.16 at 7 sites", "In3Sn": "2.10 at 5 sites", "In4": "1.66 at 8 sites"}}, "the formation energy at charge 0, in eV": {"sites": 17, "mean": {"r²SCAN": 3.82, "HSE06": 3.59, "DD-PBE0": 3.6, "HISS": 4.11, "HSE06, relaxed": 3.58}, "standard_deviation": {"r²SCAN": 0.6, "HSE06": 0.54, "DD-PBE0": 0.55, "HISS": 0.52, "HSE06, relaxed": 0.54}, "least": {"r²SCAN": 2.82, "HSE06": 2.73, "DD-PBE0": 2.73, "HISS": 3.18, "HSE06, relaxed": 2.72}, "most": {"r²SCAN": 5.15, "HSE06": 4.67, "DD-PBE0": 4.7, "HISS": 4.97, "HSE06, relaxed": 4.67}, "HSE06's_mean_by_the_metals": {"In3Sn": "3.53 at 5 sites", "In4": "3.34 at 6 sites"}, "note": "At 1 of the film's sites the form at charge 0 lies over 1 eV above another trap that its search found, and such sites raise the mean. At 10 of those 17 sites it rests on a form that is shallow in r²SCAN, with a filled level over the conduction edge or within 0.3 eV of it, and half or more of such forms ionised in a larger cell of an In–Ga–Zn oxide."}, "the trapped electrons' Kohn–Sham level, where it's the highest filled one, at charge 0, from the conduction edge, in eV": {"sites": 17, "mean": {"r²SCAN": -0.22, "HSE06": -0.65, "DD-PBE0": -1.23, "HISS": -1.09, "HSE06, relaxed": -0.81}, "standard_deviation": {"r²SCAN": 0.25, "HSE06": 0.34, "DD-PBE0": 0.36, "HISS": 0.45, "HSE06, relaxed": 0.27}, "least": {"r²SCAN": -0.56, "HSE06": -1.09, "DD-PBE0": -1.68, "HISS": -1.65, "HSE06, relaxed": -1.19}, "most": {"r²SCAN": 0.2, "HSE06": -0.06, "DD-PBE0": -0.61, "HISS": -0.28, "HSE06, relaxed": -0.33}, "HSE06's_mean_by_the_metals": {"In3Sn": "-0.90 at 5 sites", "In4": "-0.46 at 6 sites"}, "note": "It leaves out any site whose level is buried in the valence band in one of these methods, and so may be too shallow. At 10 of those 17 sites it rests on a form that is shallow in r²SCAN, with a filled level over the conduction edge or within 0.3 eV of it, and half or more of such forms ionised in a larger cell of an In–Ga–Zn oxide."}, "the barrier of the lowest hop found at charge +2 (the vacancy moves), in eV": {"sites": 21, "mean": {"r²SCAN": 0.59, "HSE06": 0.59, "DD-PBE0": 0.59, "HISS": 0.62, "HSE06, relaxed": 0.58}, "standard_deviation": {"r²SCAN": 0.26, "HSE06": 0.26, "DD-PBE0": 0.26, "HISS": 0.31, "HSE06, relaxed": 0.26}, "least": {"r²SCAN": 0.24, "HSE06": 0.22, "DD-PBE0": 0.23, "HISS": 0.05, "HSE06, relaxed": 0.19}, "most": {"r²SCAN": 1.28, "HSE06": 1.28, "DD-PBE0": 1.28, "HISS": 1.36, "HSE06, relaxed": 1.32}, "HSE06's_mean_by_the_metals": {"In3": "0.64 at 7 sites", "In3Sn": "0.72 at 4 sites", "In4": "0.45 at 8 sites"}}, "log10 of the rate per second of the lowest hop found at charge +2 (the vacancy moves), at 100 °C": {"sites": 21, "mean": {"r²SCAN": 5.1, "HSE06": 5.2, "DD-PBE0": 5.2, "HISS": 4.8, "HSE06, relaxed": 5.3}, "standard_deviation": {"r²SCAN": 3.5, "HSE06": 3.3, "DD-PBE0": 3.3, "HISS": 3.8, "HSE06, relaxed": 3.3}, "note": "At 1 of the 24 sites the hop is too fast for the theory in some method, and the mean takes its formula's rate all the same, up to kT/h."}, "log10 of the rate per second of the lowest hop found at charge +2 (the vacancy moves), at 250 °C": {"sites": 21, "mean": {"r²SCAN": 7.4, "HSE06": 7.5, "DD-PBE0": 7.5, "HISS": 7.2, "HSE06, relaxed": 7.5}, "standard_deviation": {"r²SCAN": 2.6, "HSE06": 2.3, "DD-PBE0": 2.3, "HISS": 2.6, "HSE06, relaxed": 2.4}, "note": "At 1 of the 24 sites the hop is too fast for the theory in some method, and the mean takes its formula's rate all the same, up to kT/h."}, "log10 of the rate per second of the lowest hop found at charge +2 (the vacancy moves), at 400 °C": {"sites": 21, "mean": {"r²SCAN": 8.7, "HSE06": 8.7, "DD-PBE0": 8.7, "HISS": 8.5, "HSE06, relaxed": 8.8}, "standard_deviation": {"r²SCAN": 2.0, "HSE06": 1.8, "DD-PBE0": 1.8, "HISS": 2.0, "HSE06, relaxed": 1.9}, "note": "At 1 of the 24 sites the hop is too fast for the theory in some method, and the mean takes its formula's rate all the same, up to kT/h."}}